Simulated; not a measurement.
{"formula": "TbErW2N6", "space_group": "C2/c", "property": "effective masses", "method": {"name": "r²SCAN without spin–orbit coupling or phonons, as the bare bands' conductivity masses, averaged over each edge's carriers at 300 K", "program": "Our DFT code and BoltzTraP2 26.3.1", "known_error": "We have no test with 4f electrons in the core, and in our tests against HSE06 with spin–orbit coupling, r²SCAN's mean masses were 8% off for the electrons of 12 semiconductors and 13% off for the holes of nine, which were mostly too light."}, "notes": ["A carrier's mass is the harmonic mean over directions.", "The distance to the next band is the least at one k-point, among the states within 0.1 eV of the edge.", "Spin–orbit coupling on its heavy atoms can change the masses markedly.", "Real 4f levels, which are left out, can lie within the gap, and then take the place of a band edge.", "Coordinates of k are in the reciprocal axes of the conventional cell.", "The remaining notes are on the crystal's structure and ground state.", "Tb and Er are calculated as trivalent, with their 4f electrons held in the core, so those moments and levels are left out. Their PAW files are pslibrary's, regenerated with an added f projector that was set by agreement with VASP.", "The gap in r²SCAN is usually too narrow, but the 4f levels that are left out, above all Pr's and Tb's, can really lie inside a wide gap, and make the real one narrower still.", "The ground state's values with spin–orbit coupling are our DFT code's without it, plus the changes that VASP finds in r²SCAN, since our DFT code can't add it with our PAW files that hold 4f electrons in the core."], "structure": {"cell": {"a": 10.884, "b": 9.407, "c": 6.167, "beta": 110.24}, "sites": [["Tb", "4e", 0, 0.2015, 0.25], ["Er", "4e", 0, 0.5875, 0.25], ["W", "8f", 0.2096, 0.0922, 0.7413], ["N", "8f", 0.1099, 0.3907, 0.149], ["N", "8f", 0.1349, 0.261, 0.6551], ["N", "8f", 0.141, -0.0066, 0.4591]], "relaxed_in": "r²SCAN", "starting_structure": "a calculated one from the Alexandria database"}, "values": {"electron_mass_mₑ": 1.6, "electron_masses_by_direction_mₑ": {"at 16° from [10−1]": 1.1, "along b": 1.4, "at 17° from [101]": 3.7}, "electron_density_of_states_mass_mₑ": 2.7, "effective_density_of_conduction_states_at_300_K_per_cm3": 1.1e+20, "conduction_bottom_at": "near k = (0.08, 0, −0.42)", "distance_to_the_next_conduction_band_eV": 0.0, "hole_mass_mₑ": 0.97, "hole_masses_by_direction_mₑ": {"at 2° from c": 0.48, "at 2° from the normal to the bc plane": 1.6, "along b": 2.4}, "hole_density_of_states_mass_mₑ": 1.2, "effective_density_of_valence_states_at_300_K_per_cm3": 3.4e+19, "valence_top_at": "Γ", "distance_to_the_next_valence_band_eV": 0.13}, "ground_state": {"method": "r²SCAN", "program": "our DFT code", "energy_above_hull_meV_per_atom": 0, "magnetic_order_without_4f_moments": "none"}, "run_times": {"this_property": ["Our DFT code, r²SCAN single point with band energies, 6 runs (20 atoms, 36 k-points): from 12 s (bands at 56 k-points) to 40 s (bands at 295 k-points) on 16 vCPUs (Intel Xeon), summing to 2.2 min.", "Our DFT code, r²SCAN single point with band energies (20 atoms, 36 k-points, bands at 1 k-point): 15 s on 4 vCPUs (Intel Xeon).", "BoltzTraP2, band interpolation and Boltzmann transport (20 atoms, 9 bands, 634 irreducible k-points): 32 s on 4 vCPUs (AMD EPYC).", "Together these used 39 vCPU-minutes."]}}